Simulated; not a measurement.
{"formula": "Cu2PuBr8", "space_group": "C2/m", "property": "relaxed structure and formation energy", "method": {"name": "r²SCAN+U+rVV10 (U = 3 eV on Cu)", "program": "dft", "known_error": "On oxides, oxysalts and halides of mono- and divalent Cu in our tests, each left out of the fit of its elements' energies, it missed measured formation enthalpies by 0.02 eV per atom on average."}, "notes": ["A learned potential took the relaxation's first steps, and DFT finished it. No distortion of lower symmetry was looked for, except any that an order of spins or orbitals brings, so the crystal may be unstable against one.", "The hull is built from a list of measured and predicted phases of these elements, in the same method. Most of those were relaxed by a learned potential and then loosely by DFT, which in a few left the potential's cell as it was.", "The energies of the metals with a U, and of O₂, F₂ and Cl₂, each have a shift that is fitted to measured formation enthalpies.", "The density takes Pu's mass number as 244.", "A label such as Br1 counts that element's sites, in the structure's order.", "Our list of phases has no other structure of this formula, so none was compared.", "A partly filled 5f shell has several states in r²SCAN, and a calculation can end in one that is up to 0.1 eV per atom above the lowest, with another gap and another ranking of the magnetic orders.", "The moments on plutonium are the spins alone, without the orbital moment, which opposes the spin and is usually as large or larger. The real moments on plutonium, and their order, may be quite different, or they may vanish. With five 5f electrons plutonium's real moment is about 1 μB at most, and with six it is zero, so a larger spin here doesn't mean a larger real moment.", "Plutonium has no stable isotope, so this crystal is radioactive.", "r²SCAN+U+rVV10 can choose the wrong magnetic order, or give one to a crystal that really has none."], "caution": "Some of these results are doubtful; see the notes after them.", "values": {"formation_energy_eV_per_atom": -0.889, "energy_above_hull_meV_per_atom": 77, "band_gap_eV": 0.61, "gap_is_direct": false, "least_direct_gap_eV": 0.63, "density_g_per_cm3": 4.88, "volume_Å3_per_atom": 31.24, "magnetic_order": "ferromagnetic", "kind_of_order_is_decided_in_this_method": false, "net_moment_μB_per_formula_unit": 4.0, "dimensions_of_bonding": 2, "is_polar": false, "nearest_neighbours_Å": {"Cu–Br": 2.37, "Br–Br": 2.4, "Pu–Br": 2.75}, "neighbours": {"Cu": "4 Br (1 at 2.37, 2 at 2.39 and 1 at 2.52 Å) and 1 Pu at 3.28 Å [CuBr₄, with angles of 83, 109, 111 and 120°]", "Pu": "6 Br (4 at 2.75 and 2 at 2.82 Å) and 2 Cu at 3.28 Å [PuBr₆ octahedron]", "Br1": "1 Cu at 2.37 Å and 1 Pu at 2.82 Å", "Br2": "1 Br at 2.40 Å and 1 Cu at 2.52 Å (Br–Br–Cu 136°)", "Br3": "1 Cu at 2.39 Å and 1 Pu at 2.75 Å"}, "shortest_distances_of_other_pairs_Å": {"Cu–Cu": 3.96}, "lowest_mixture_of_other_formulas": [{"formula": "CuBr2", "space_group": "C2/m", "share_of_atoms": 0.545, "formation_energy_eV_per_atom": -0.451, "structure_is_from": "the Materials Project"}, {"formula": "PuBr4", "space_group": "C2/c", "share_of_atoms": 0.455, "formation_energy_eV_per_atom": -1.583, "structure_is_by_analogy": true}], "energy_above_that_mixture_meV_per_atom": 77}, "structure": {"cell": {"a": 10.77, "b": 10.43, "c": 6.356, "beta": 105.7}, "sites": [["Cu", "4i", 0.1844, 0, 0.6662], ["Pu", "2a", 0, 0, 0], ["Br", "4i", 0.237, 0, 0.327], ["Br", "4i", 0.4262, 0, 0.8202], ["Br", "8j", 0.0991, 0.1886, 0.7895]], "relaxed_in": "r²SCAN+U+rVV10 (U = 3 eV on Cu)", "before_relaxation": {"source": "a calculated one from the Alexandria database", "space_group": "C2/m", "cell": {"a": 11.173, "b": 11.807, "c": 6.544, "beta": 106.07}, "sites": [["Cu", "4i", 0.1941, 0, 0.6823], ["Pu", "2a", 0, 0, 0], ["Br", "4i", 0.226, 0, 0.3365], ["Br", "4i", 0.4225, 0, 0.8195], ["Br", "8j", 0.1035, 0.1652, 0.7992]]}}, "notes_on_the_results": {"notes": ["The lowest orders that were compared lie within 1 meV per magnetic atom of each other, so in this method the crystal would order only below about 10 K, if at all, unless other pairs of spins couple more strongly.", "Through its 4 Br, Cu shares an edge with 1 Pu, and a corner with 1 Pu. Through its 6 Br, Pu shares edges with 2 Cu, and corners with 2 Cu.", "The strongest bonds, judged by their lengths, form layers, and the shortest contact between those is Br–Br at 3.77 Å.", "The formation energy is relative to Cu's fitted energy, distorted δ-Pu (not its usual form, antiferromagnetic in r²SCAN+rVV10, unlike the real metal) and solid Br₂.", "The magnetic order is undecided, since the lowest states are too close to rank with confidence.", "The gap depends on the order: in r²SCAN+U+rVV10 and on the same k-points, another state, with opposed spins and no net moment, has a gap that is 0.06 eV wider.", "A distortion to a lower symmetry shifts atoms by up to 0.05 Å, which is averaged out in the structure that is given.", "Occupations of the d shells' natural orbitals, out of 1 for each spin, with U = 3 eV on Cu: Cu, majority 1.00, 0.99 × 2, 0.98, 0.96 and minority 1.00, 0.99, 0.98, 0.96, 0.95.", "The band gap is indirect, from the zone-boundary point k = (0.5, 0.5, 0) to the zone-boundary point k = (1, 0, −0.5). Both edges of the gap belong to the majority spin. The least direct gap within one spin lies at the zone-boundary point k = (1, 0, −0.5). r²SCAN puts the filled 5f levels of plutonium too high and the empty ones too low, so the real gap may be much wider than r²SCAN's, as it was by 1.5 to 2 eV in our tests of three dioxides. Here k is in the reciprocal axes of the conventional cell.", "Its bands and formation energy have no values with spin–orbit coupling, since the further runs for that didn't find the crystal's gap again, even without the coupling. In r²SCAN+U+rVV10 their gaps are 0.85 eV with it and 0.76 eV without it, on their own k-mesh."]}, "run_times": {"relaxation_and_ground_state": ["The learned potential PET-OMat, first guess at the structure, which DFT may not use (11 atoms): 8 s on 4 vCPUs (AMD EPYC).", "r²SCAN+U+rVV10 single point (11 atoms, 24 k-points, spin-polarised): 2.6 min on 4 vCPUs (Intel Xeon).", "r²SCAN+U+rVV10 single point, 18 runs (spin-polarised): from 17 s (11 atoms, 48 k-points, light settings) to 7.2 min (11 atoms, 120 k-points) on 16 vCPUs, summing to 23 min.", "r²SCAN+U+rVV10 relaxation, 5 runs (spin-polarised): from 63 s (11 atoms, 48 k-points, 2 steps) to 10 min (22 atoms, 72 k-points, 2 steps) on 16 vCPUs (Intel Xeon), summing to 21 min.", "r²SCAN+U+rVV10 relaxation (22 atoms, 72 k-points, spin-polarised, 6 steps): 51 min on 32 vCPUs (Intel Xeon).", "r²SCAN+U+rVV10 relaxation, with its SCF unconverged (22 atoms, 72 k-points, spin-polarised): 11 min on 16 vCPUs (Intel Xeon).", "r²SCAN+U+rVV10 single point with band energies, 3 runs (11 atoms, spin-polarised): from 59 s (36 k-points, bands at 20 k-points) to 10 min (120 k-points, bands at 61 k-points) on 16 vCPUs (Intel Xeon), summing to 18 min.", "r²SCAN+U+rVV10+SOC single point with band energies, 2 runs (11 atoms, 36 k-points): 5.5 min (bands at 20 k-points) and 15 min (with a search for the band edges over many further k-points) on 16 vCPUs (Intel Xeon).", "Together these used 52 vCPU-hours."]}}